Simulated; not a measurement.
{"formula": "Fr2AmO2F4", "space_group": "C2/m", "property": "magnetic ground state among collinear orders", "method": {"name": "r²SCAN", "program": "dft", "known_error": "On compounds of Ce, Yb and the actinides in our tests, it told rightly whether a magnet has a net moment or is an antiferromagnet in 29 of 41, and gave moments to 30 of 43 that have no magnetic order."}, "notes": ["The moments are spins alone, and a site's is that within a sphere whose radius is about 0.4 of its atom's shortest bond.", "The values with spin–orbit coupling rest on a further run, with no atom moved and the spins started along c. All the others leave it out.", "Nearly all the compounds of Am and Fr from which the hull is built are copies of like elements' compounds, so a missing competing phase is likelier than usual.", "A partly filled 5f shell has several states in r²SCAN, and a calculation can end in one that is up to 0.1 eV per atom above the lowest, with another gap and another ranking of the magnetic orders. In our tests against measurement, r²SCAN bound trivalent americium too weakly, by about 0.8 eV for each Am atom, and tetravalent by 0.4. So it can make americium divalent where it really isn't.", "The moments on americium are the spins alone, without the orbital moment. In trivalent americium, the usual kind, the orbital moment cancels the spin, so americium may really have no moment.", "r²SCAN puts the filled 5f levels of americium too high and the empty ones too low, so the real gap may be much wider than r²SCAN's, as it was by 1.5 to 2 eV in our tests of three dioxides.", "With spin–orbit coupling a gap in r²SCAN is usually too narrow, so it needn't be nearer the real one than the gap without."], "caution": "Some of these results are doubtful; see the notes after them.", "values": {"magnetic_order": "ferromagnetic", "kind_of_order_is_decided_in_this_method": false, "net_moment_μB_per_formula_unit": 3.0, "magnetisation_T": 0.18, "site_moments_μB": {"Am": 2.6, "O": -0.17}, "with_spin_orbit": {"sizes_of_spin_moments_μB": {"Am": 2.45, "O": 0.15}, "net_spin_moment_μB_per_formula_unit": 2.87}, "without_it_on_the_same_k_points": {"sizes_of_spin_moments_μB": {"Am": 2.6, "O": 0.17}, "net_spin_moment_μB_per_formula_unit": 3.0}, "list_of_orders": [{"order": "spins opposed in none of the Am–Am pairs at 5.00 Å and half at 6.56 Å", "energy_meV_per_magnetic_atom": -0.1}, {"order": "parallel spins", "energy_meV_per_magnetic_atom": 0}, {"order": "spins opposed in none of the Am–Am pairs at 5.00 Å and all at 6.56 Å", "energy_meV_per_magnetic_atom": 0.0}, {"order": "spins opposed in all of the Am–Am pairs at 5.00 Å and half at 6.56 Å", "energy_meV_per_magnetic_atom": 0.1}]}, "structure": {"cell": {"a": 11.177, "b": 6.861, "c": 5, "beta": 90.37}, "sites": [["Fr", "4i", 0.3411, 0, 0.7019], ["Am", "2a", 0, 0, 0], ["O", "4i", 0.1189, 0, 0.2314], ["F", "8j", 0.089, 0.2429, 0.7911]], "relaxed_in": "r²SCAN", "starting_structure": "a guess, made by putting other elements into another crystal's structure, with its cell estimated from like compounds, by learned potentials and a fit to DFT's volumes"}, "ground_state": {"method": "r²SCAN", "program": "dft", "energy_above_hull_meV_per_atom": 0}, "notes_on_the_results": {"notes": ["By their coarse meshes of k-points, the list's energies can be several meV off.", "The lowest orders that were compared lie within 1 meV per magnetic atom of each other, so in this method the crystal would order only below about 10 K, if at all, unless other pairs of spins couple more strongly.", "The magnetic order is undecided, since the lowest states are too close to rank with confidence. One of them has opposed spins and no net moment, and the values are for another.", "This is the lowest state found from seven collinear starts. The list's distances and energies, per Am, are from rougher runs with fewer k-points, on the structure relaxed from parallel spins. With the full k-points, and relaxed only where that promised a gain, the best other state lies within 0.1 meV per Am of it. The list leaves out further states, from +0.1 up."]}}